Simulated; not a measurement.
{"formula": "LaRuAsN", "space_group": "P4/nmm", "property": "relaxed structure and formation energy", "method": {"name": "r²SCAN", "program": "dft", "known_error": "On compounds other than oxides and halides in our tests, it missed measured formation enthalpies by 0.06 eV per atom and volumes by 1.6% on average. Its competing phases and elements may have used any of our builds. Put on one zero, their energies agreed within 0.13 meV per atom in nine of ten, but about one magnetic run in fifty ended in another state."}, "notes": ["A learned potential took the relaxation's first steps, and DFT finished it. No distortion of lower symmetry was looked for, except any that an order of spins or orbitals brings, so the crystal may be unstable against one.", "The hull is built from a list of measured and predicted phases of these elements, in the same method. Most of those were relaxed by a learned potential and then loosely by DFT, which in a few left the potential's cell as it was.", "In our tests the cohesive energies of 22 transition metals missed by 0.4 eV per atom on average, and a compound carries its elements' errors in proportion.", "The states at the Fermi level are averaged over about 0.1 eV.", "Our list of phases has no other structure of this formula, so none was compared."], "structure": {"origin_choice": 2, "cell": {"a": 4.08, "c": 8.311}, "sites": [["La", "2c", 0.25, 0.25, 0.3395], ["Ru", "2a", 0.75, 0.25, 0], ["As", "2c", 0.25, 0.25, 0.8501], ["N", "2c", 0.25, 0.25, 0.624]], "relaxed_in": "r²SCAN", "before_relaxation": {"source": "a guess, made by putting other elements into another crystal's structure, and relaxing or resizing it with learned potentials", "space_group": "P4/nmm", "origin_choice": 2, "cell": {"a": 4.056, "c": 8.303}, "sites": [["La", "2c", 0.25, 0.25, 0.3367], ["Ru", "2a", 0.75, 0.25, 0], ["As", "2c", 0.25, 0.25, 0.8465], ["N", "2c", 0.25, 0.25, 0.6203]]}}, "values": {"formation_energy_eV_per_atom": -0.978, "energy_above_hull_meV_per_atom": 0, "cohesive_energy_eV_per_atom": 5.45, "band_gap_eV": 0.0, "states_at_fermi_level_per_eV_per_atom": 0.31, "unenhanced_sommerfeld_coefficient_mJ_per_K2_per_mol_of_atoms": 0.74, "density_g_per_cm3": 7.89, "volume_Å3_per_atom": 17.3, "magnetic_order": "none", "dimensions_of_bonding": 3, "is_polar": false, "nearest_neighbours_Å": {"As–N": 1.88, "La–N": 2.36, "Ru–As": 2.39}, "neighbours": {"La": "5 N (1 at 2.36 and 4 at 2.90 Å), 4 As at 3.29 Å, 4 Ru at 3.48 Å and 4 La at 3.93 Å [1 more As at 4.07 Å]", "Ru": "4 As at 2.39 Å, 4 Ru at 2.89 Å and 4 La at 3.48 Å [RuAs₄ tetrahedron, angles 106 to 117°]", "As": "1 N at 1.88 Å, 4 Ru at 2.39 Å and 4 La at 3.29 Å", "N": "1 As at 1.88 Å and 5 La (1 at 2.36 and 4 at 2.90 Å)"}, "lowest_mixture_of_other_formulas": [{"formula": "La2RuN3", "space_group": "Immm", "share_of_atoms": 0.5, "formation_energy_eV_per_atom": -1.11, "structure_is_from": "OQMD"}, {"formula": "RuAs2", "space_group": "Pnnm", "share_of_atoms": 0.25, "formation_energy_eV_per_atom": -0.451, "structure_is_from": "the Materials Project"}, {"formula": "LaAs", "space_group": "Fm-3m", "share_of_atoms": 0.167, "formation_energy_eV_per_atom": -1.838, "structure_is_from": "the Materials Project"}, {"formula": "Ru", "share_of_atoms": 0.083}], "energy_above_that_mixture_meV_per_atom": -3}, "notes_on_the_results": {"notes": ["Through its 5 N, La shares edges with 8 La, and corners with 4 La (La–N–La 168°). That count leaves out Ru and As.", "The formation energy is relative to double hcp La, hcp Ru, black As (not its usual form) and N₂ molecules.", "The relaxed crystal is itself among the listed phases, one built by analogy with a form of LaNiAsN.", "No lower state came from starting with parallel or opposed spins. The first, coarse run had moments, which died in the relaxation."]}, "run_times": {"relaxation_and_ground_state": ["The learned potential PET-MAD, first guess at the structure, which DFT may not use (8 atoms): 12 s on 4 vCPUs (AMD EPYC).", "r²SCAN single point, 10 runs: from 7 s (8 atoms, 294 k-points, light settings) to 21 s (16 atoms, 144 k-points, spin-polarised, light settings) on 4 vCPUs (AMD EPYC), summing to 1.9 min.", "r²SCAN single point, 2 runs (16 atoms, spin-polarised, light settings): 8 s (147 k-points) and 12 s (108 k-points) on 16 vCPUs (AMD EPYC).", "r²SCAN relaxation, 3 runs (8 atoms): from 9 s (576 k-points, 5 steps) to 12 s (294 k-points, spin-polarised, 7 steps) on 16 vCPUs (AMD EPYC), summing to 31 s.", "r²SCAN single point with band energies (8 atoms, 300 k-points, bands at 160 k-points): 19 s on 4 vCPUs (AMD EPYC).", "Together these used 23 vCPU-minutes."]}}